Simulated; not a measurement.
{"formula": "C2H3CdCl2N3S", "space_group": "P2_1/c", "property": "spin–orbit splittings at the band edges", "method": {"name": "r²SCAN with spin–orbit coupling", "program": "dft", "known_error": "In our tests on 11 semiconductors with no atom heavier than tellurium, r²SCAN's split-off energies were typically 5% under the measured ones (in Carrier and Wei, arXiv:cond-mat/0403409), while its gaps are usually too narrow, and its spin splittings have had only one test against measurement (Sakano et al., arXiv:1205.3005)."}, "notes": ["The bands, and so the gap, were made self-consistent with spin–orbit coupling, with no atom moved.", "The crystal has an inversion, which with time reversal keeps every level twofold, so no band's spins are split.", "The remaining notes are on the crystal's structure and ground state.", "The gap in r²SCAN+rVV10 is typically 20 to 30% too narrow, by our tests."], "values": {"r²SCAN_gap_without_the_coupling_eV": 4.03, "r²SCAN_gap_with_the_coupling_eV": 4.03, "valence_top_at": "Γ", "conduction_bottom_at": "Γ", "valence_spin_splitting_meV": 0, "valence_spin_splitting_coefficient_α_eV_Å": 0, "conduction_spin_splitting_meV": 0, "conduction_spin_splitting_coefficient_α_eV_Å": 0}, "structure": {"cell": {"a": 7.577, "b": 7.208, "c": 13.943, "beta": 116.01}, "sites": [["Cd", "4e", 0.0088, 0.1692, 0.2462], ["C", "4e", 0.253, 0.5747, 0.5129], ["C", "4e", 0.3176, 0.2435, 0.9953], ["N", "4e", 0.1506, 0.5101, 0.4149], ["N", "4e", 0.1885, 0.1729, 0.907], ["N", "4e", 0.2464, 0.7491, 0.0412], ["H", "4e", 0.1328, 0.6701, 0.9901], ["H", "4e", 0.295, 0.7192, 0.1195], ["H", "4e", 0.3637, 0.1132, 0.5032], ["S", "4e", 0.4063, 0.0906, 0.1003], ["Cl", "4e", 0.1419, 0.0675, 0.6644], ["Cl", "4e", 0.2811, 0.5887, 0.7919]], "relaxed_in": "r²SCAN+rVV10", "starting_structure": "a measured one from the Crystallography Open Database"}, "ground_state": {"method": "r²SCAN+rVV10", "program": "dft", "energy_above_hull_meV_per_atom": 185, "magnetic_order": "none"}, "notes_on_the_results": {"notes": ["Without the coupling, neither edge is a threefold level that lies clear of the other bands, so no split-off energy is given."]}, "run_times": {"this_property": ["r²SCAN single point, 2 runs (48 atoms): 10 s (18 k-points) and 13 s (60 k-points) on 16 vCPUs (AMD EPYC).", "r²SCAN single point with band energies, 2 runs (48 atoms, 18 k-points): 9 s (bands at 6 k-points) and 26 s (bands at 66 k-points) on 16 vCPUs (AMD EPYC).", "r²SCAN+SOC single point with band energies (48 atoms, 18 k-points, with a search for the band edges over many further k-points): 38 s on 16 vCPUs (AMD EPYC).", "Together these used 26 vCPU-minutes."]}}